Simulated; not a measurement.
{"step": "Ti(N(CH3)2)2Cl2* → Ti(N(CH3)2)Cl2* + N(CH3)2*", "covered_by": "Ti*, 25 in the cell, or 17.9 a nm²", "face": "Al₃Ti(110)", "about": "Part of a network of reactions for the thermal atomic layer deposition of Al3Ti on itself. The slab was cut from the crystal at rev-vdW-DF2's lattice (a = 3.833, c = 8.610 Å), and is 8.1 Å thick, with its lowest 57% of atoms held and Al outermost. In rev-vdW-DF2 it had the lowest surface energy of 23 endings of 9 low-index faces that aren't polar, each in its smallest cell, at chemical potentials midway between those of the film's equilibria with its two neighbouring solids. In rev-vdW-DF2's tests of this slab with Cl, CO and an adatom, a finer k-mesh than the energies' moved an energy of adsorption by up to 0.03 eV (1.9%), a wider cell (where the site was the same) by 0.007 eV (0.5%), and more held layers by 0.07 eV (4.5%), where the percentages are of those energies' mean size.", "method": "Plane-wave PAW DFT in our DFT code. rev-vdW-DF2 made the structures and vibrations, from starts that learned potentials proposed, and r²SCAN+rVV10, optB88-vdW and RPBE are single points on those structures. optB88-vdW is close kin to rev-vdW-DF2, so their agreement shows little. RPBE has no dispersion, so it binds large fragments too weakly, to the slab and to each other. A star marks what is adsorbed. Energies are electronic, with no zero-point energy unless they say so. PET-MAD ran with D3 dispersion. The slab is Al66Ti18, with its lowest 48 atoms held, in a cell of 1.40 nm² by 27.5 Å, with a dipole correction. Its k-mesh is 2×2 shifted for structures and 3×3 shifted for energies, which are extrapolated from a Gaussian smearing of 0.2 eV. Each energy had a search for lower electronic states. rev-vdW-DF2's also tested for a magnet, and the other methods have spin only where it found one. But r²SCAN+rVV10, which favours magnets, was tried with spin on this layer in any case. In a bond or a structure the slab's atoms are marked (s) and the layer's (l), and z is from the slab's highest atom under the layer alone. Atoms count as bonded within 1.22 times the sum of their covalent radii plus 0.1 Å, and hollows of different stacking aren't told apart. Wavenumbers are with the slab held still, so by the reduced mass the stretch of a bond to one of its atoms is too low, by up to about half where that atom is much the lighter. The layer is held still too, so the stretch of a heavy atom's bond to one of its light atoms can be several times too low. The layer serves as the surface. Its atoms stay near their places in the lowest arrangement found in which all touch the slab, and none of the slab's moves by over about 1.8 Å. Each energy is taken against that layer alone. Whatever the equation names is added to the whole layer. Whether such a layer would form, or last at a process's temperature, isn't tested here. Each reactant and product is at its lowest found, in a cell of its own with the whole layer.", "the_layer_alone_in_rev-vdW-DF2": {"copies_by_their_bonds": {"Ti to 1 Al": 11, "Ti to 4 Al and 1 Ti": 6, "Ti to 5 Al": 6, "Ti to 2 Al": 2}, "contacts_of_bonding_length_between_copies": {"Ti–Ti": 77}, "it_rebuilds_the_face": "It moves atoms of the slab by up to about 1.1 Å."}, "search": "The learned potential PET-MAD began 18 scans and 40 guesses with the bonds half made, and refined the lowest. DFT tried 3 of its lowest paths, and a lower one may exist. Moves between sites are taken to be faster than the step.", "known_errors": ["Against 15 barriers of small molecules on Ru, Rh, Ir and NiAl, derived from measurements (three are those of functionals that match molecular beams, one of them RPBE), the mean absolute error was 0.41 eV (46% of the mean size) in rev-vdW-DF2, 0.50 (55%) in r²SCAN+rVV10, 0.35 (39%) in optB88-vdW and 0.16 (18%) in RPBE. On average rev-vdW-DF2 put the 7 from the gas 0.56 eV (77%) too low, the 5 splittings on the surface 0.29 eV (31%) too low and the 3 recombinations 0.28 eV (22%) too high. In rev-vdW-DF2, 29 differences between them of over 0.2 eV (0.87 on average) were 58% off, and 86% had the right sign. So rev-vdW-DF2 missed our pass mark (0.2 eV and 25%, with differences under 50% off and 85% right in sign). RPBE met it. Trends between faces are barely tested. No measured case had a halogen, a precursor or a large ligand, or was on Mo or a silicide.", "In all 26 whole reactions that were checked against tabulated enthalpies (of metal halides, carbonyls and RuO₄), all four methods put the way from the gaseous precursor to the film too far uphill, by a mean 1.6 to 1.9 eV a molecule (47% to 57% of the mean size). Their spread doesn't show this error, and how it's shared among the steps is unknown.", "That check is of clean faces. Among spectators only two values were checked, water's binding among O on Ru and CO's barrier to burning among O on Rh (with 0.44 of a layer, against the measured 0.5), and the mean absolute error was 0.18 eV (20% of the mean size) in rev-vdW-DF2, 0.33 (37%) in r²SCAN+rVV10, 0.18 (21%) in optB88-vdW and 0.27 (30%) in RPBE. These are too few for a pass.", "A lower arrangement may exist. A fragment that is no step's reactant has seldom had such a start.", "Of 161 random states and tops on covered faces, a search twice as long from another seed found one lower by over 0.1 eV for 29 (18%), by 1.12 eV at most, and only a higher one for 25. It found one for 1 of the 2 that had none.", "In 14 random cases with no spin in the narrower cells, VASP's r²SCAN+rVV10 gave the saddles' heights over their two ends within 0.008 eV of this program's on average (1.0% of their mean size), and 0.04 eV at worst."], "outcome": "The top is a saddle that was converged on DFT's forces, with a negative curvature along its mode. DFT relaxations from its two sides gave the structures before and after it. Those could stop at 0.05 eV/Å, so either may be a shelf and no true minimum.", "top_above_the_reactants_eV": {"covered": {"rev-vdW-DF2": 0.24, "r²SCAN+rVV10": 0.43, "optB88-vdW": 0.2, "RPBE": 0.23, "range": "0.23 eV, 84% of their mean size (0.23 eV without RPBE)"}, "clean": {"rev-vdW-DF2": 0.66, "r²SCAN+rVV10": 0.7, "optB88-vdW": 0.66, "RPBE": 0.53}}, "top_above_the_free_molecule_eV": {"covered": {"rev-vdW-DF2": -5.62, "r²SCAN+rVV10": -5.93, "optB88-vdW": -5.62, "RPBE": -3.04, "range": "2.89 eV, 57% of their mean size (0.31 eV without RPBE)", "signs": "agree"}, "clean": {"rev-vdW-DF2": -1.52, "r²SCAN+rVV10": -1.6, "optB88-vdW": -1.58, "RPBE": 0.36}}, "rise_of_the_top_from_the_clean_face_eV": {"rev-vdW-DF2": -4.1, "r²SCAN+rVV10": -4.33, "optB88-vdW": -4.04, "RPBE": -3.4, "range": "0.93 eV, 23% of their mean size (0.29 eV without RPBE)", "signs": "agree"}, "rates": {"about": "By transition-state theory, at kT/h over the highest in free energy of the top and the two sides, with no tunnelling, diffusion or count of equivalent paths. Where two fragments meet, a constant is per site, and is to be multiplied by both coverages. The adsorbate's atoms vibrate harmonically on a rigid slab, with imaginary modes and those under 50 cm⁻¹ raised to that, which understates the entropy of what is loosely bound. They leave out the layer's own vibrations and the entropy of its arrangements. The products apart have no energy here, so no rise to them is counted.", "°C": [200, 300, 400], "forward": {"rev-vdW-DF2_zero_point_change_to_the_top_eV": -0.02, "rev-vdW-DF2_prefactor_over_the_top_at_300_°C_per_s": "7.6e+12", "log10_rate_constant_per_s": {"rev-vdW-DF2": [10.6, 11.0, 11.3], "r²SCAN+rVV10": [8.5, 9.3, 9.8], "optB88-vdW": [10.9, 11.3, 11.6], "RPBE": [10.7, 11.1, 11.4], "range": [2.4, 2.0, 1.8], "range_without_RPBE": [2.4, 2.0, 1.8]}}, "from_the_gas": {"about": "Of an ideal gas that is trapped at every collision, and then either leaves or takes this step, on 15 sites a nm².", "collisions_per_site_and_s_at_10_Pa": [5600.0, 5100.0, 4700.0], "log10_chance_per_collision": {"rev-vdW-DF2": [0.0, 0.0, 0.0], "r²SCAN+rVV10": [0.0, 0.0, 0.0], "optB88-vdW": [0.0, 0.0, 0.0], "RPBE": [0.0, 0.0, 0.0], "range": [0.0, 0.0, 0.0], "range_without_RPBE": [0.0, 0.0, 0.0]}}}, "in_rev-vdW-DF2": {"apart": {"Ti(N(CH3)2)2Cl2*": "Ti to 6 Ti; C to 1 Ti (×4); H to 1 Ti (×4); N to 2 Ti (×2); Cl to 1 Ti (×2)"}, "along_the_path": {"before": {"eV_against_the_top_on_the_structures_mesh": -0.05, "parting_Ti1–N6_Å": 2.37, "bonded": "Ti to 8 Ti; C to 1 Ti (×4); H to 1 Ti (×4); N to 2 Ti (×2); Cl to 1 Ti (×2)"}, "top": {"eV_against_the_top_on_the_structures_mesh": 0.0, "parting_Ti1–N6_Å": 2.78, "bonded": "Ti to 7 Ti; C to 1 Ti (×4); H to 1 Ti (×3); N to 2 Ti (×2); Cl to 2 Ti; Cl to 1 Ti"}, "after": {"eV_against_the_top_on_the_structures_mesh": -0.11, "parting_Ti1–N6_Å": 3.51, "bonded": "Ti to 7 Ti; C to 1 Ti (×3); N to 2 Ti (×2); H to 1 Ti (×2); Cl to 2 Ti; Cl to 1 Ti"}}, "at_the_top": {"bonds_to_the_slab_Å": {"Ti1–Ti(l)": [2.72, 2.75, 2.81, 2.86, 3.23, 3.25, 3.35], "C2–Ti(l)": [2.49], "H4–Ti(l)": [2.11], "N6–Ti(l)": [2.13, 2.14], "C7–Ti(l)": [2.57], "C11–Ti(l)": [2.51], "H13–Ti(l)": [2.09], "N15–Ti(l)": [2.16, 2.24], "C16–Ti(l)": [2.46], "H17–Ti(l)": [2.09], "Cl20–Ti(l)": [2.43, 2.9], "Cl21–Ti(l)": [2.42]}, "own_bonds_Å": {"C2–N6": 1.46, "N6–C7": 1.47, "Ti1–N15": 2.3, "C11–N15": 1.47, "N15–C16": 1.47, "Ti1–Cl20": 2.6, "Ti1–Cl21": 2.58}, "bader_charge_e": "not given, as its basins were doubtful", "work_function_eV": {"the_layer_alone": 3.64, "with_it": 3.3}, "wavenumbers_cm-1": "48i 74 77 102 129 145 154 163 166 183 194 204 214 219 225 230 248 262 277 289 311 319 327 355 382 489 494 870 882 1020 1041 1077 1084 1085 1096 1098 1107 1192 1203 1346 1347 1357 1362 1395 1396 1420 1422 1498 1515 1519 1537 2526 2613 2618 2677 2890 2904 2910 2917 2951 2955 2955 2972", "structure_Å": "Ti1 0.00 0.00 3.01; C2 -2.53 2.00 4.25; H3 -2.36 1.32 5.10; H4 -3.21 1.37 3.59; H5 -3.10 2.89 4.59; N6 -1.31 2.39 3.55; C7 -0.74 3.58 4.17; H8 0.11 4.02 3.58; H9 -1.49 4.40 4.22; H10 -0.33 3.37 5.18; C11 0.59 -3.02 4.33; H12 0.09 -2.76 5.28; H13 -0.24 -3.48 3.71; H14 1.33 -3.82 4.48; N15 1.20 -1.84 3.69; C16 2.43 -1.53 4.43; H17 3.12 -0.83 3.85; H18 2.23 -0.95 5.34; H19 2.99 -2.45 4.69; Cl20 1.67 1.57 4.25; Cl21 -1.97 -1.14 4.24; Ti(l) 0.15 -2.49 1.91; Ti(l) 0.14 2.55 1.99; Ti(l) 1.28 0.14 0.52; Ti(l) 2.63 -1.62 1.98; Ti(l) 2.70 1.74 2.06; Ti(l) -2.53 -1.71 1.96; Ti(l) -1.24 -0.01 0.43; Ti(l) -2.44 2.10 1.76"}}, "doubts": ["Some of these results are doubtful; see the notes after them."], "notes_on_the_results": {"doubts": ["Ti(N(CH3)2)2Cl2* moves distant atoms of the slab or the layer by up to 0.78 Å, so its energy may include a change of the face itself.", "Ti(N(CH3)2)2Cl2* has a moment in r²SCAN+rVV10 that differs from rev-vdW-DF2's by over 2 μB, so that energy may include the slab's own magnetism.", "Ti(N(CH3)2)2Cl2* had the program's warning on its electronic state: changed order, unconfirmed state.", "On PET-MAD 74 of 112 starts of Ti(N(CH3)2)2Cl2* broke up, so it may split as it lands. Its state is only the lowest that stayed whole.", "The top moves an atom of the slab or the layer by 0.89 Å, so it doesn't simply lie on the face as that was cut.", "The top has a moment in r²SCAN+rVV10 that differs from rev-vdW-DF2's by over 2 μB, so that energy may include the slab's own magnetism.", "The top had the program's warning on its electronic state: changed order, unconfirmed state.", "The layer alone had the program's warning on its electronic state: changed order."]}, "run_times": ["a search for a fragment's layers with the learned potential PET-MAD (114 atoms): 2,484 s on 16 vCPUs (AMD EPYC).", "anneals by molecular dynamics, and relaxations with a learned potential, and not DFT (109 atoms): 107 s on one shared H100.", "relaxations with a learned potential, and not DFT (109 atoms): 1 s on one shared H100.", "rev-vdW-DF2 relaxation of a slab in our DFT code, 3 runs (109 atoms): 332 to 352 s each on 16 vCPUs (AMD EPYC, Intel Xeon).", "rev-vdW-DF2 single point on a slab in our DFT code, with a search for lower electronic states, 3 runs (109 atoms): 36 to 718 s each on 16 vCPUs (AMD EPYC, Intel Xeon).", "a search for a fragment's poses with the learned potential PET-MAD (130 atoms): 4,683 s on 16 vCPUs (Intel Xeon).", "a search for a step's saddles with the learned potential PET-MAD (130 atoms): 1,013 s on 16 vCPUs (AMD EPYC).", "rev-vdW-DF2 search for a saddle and its ends in our DFT code, with the learned potential PET-MAD choosing the steps (130 atoms): 6,274 s on 16 vCPUs (Intel Xeon).", "r²SCAN+rVV10 single point on a slab in our DFT code, with a search for lower electronic states, 2 runs (109 to 130 atoms): 441 to 622 s each on 16 vCPUs (Intel Xeon).", "optB88-vdW single point on a slab in our DFT code, with a search for lower electronic states, 2 runs (109 to 130 atoms): 60 to 160 s each on 16 vCPUs (AMD EPYC, Intel Xeon).", "RPBE single point on a slab in our DFT code, with a search for lower electronic states, 2 runs (109 to 130 atoms): 102 to 184 s each on 16 vCPUs (Intel Xeon).", "r²SCAN+rVV10 single point on a slab in our DFT code, with a search for lower electronic states, 2 runs (109 to 130 atoms): 2,015 to 3,752 s each on 32 vCPUs (AMD EPYC).", "rev-vdW-DF2 single point on a slab in our DFT code, with a search for lower electronic states (130 atoms): 205 s on 32 vCPUs (AMD EPYC).", "rev-vdW-DF2 force constants of an adsorbate by finite differences in our DFT code, 4 runs (130 atoms): 726 to 1,567 s each on 16 vCPUs (AMD EPYC, Intel Xeon)."]}